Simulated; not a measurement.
{"formula": "LiEuTiO4", "space_group": "Pbcm", "property": "refractive index and optical absorption", "method": {"name": "r²SCAN by independent particles, moved to HSE06's gap, without excitons, local fields, phonons or spin–orbit coupling", "program": "dft"}, "notes": ["Optical spectrum by independent particles, in the DFT code with r²SCAN, without excitons, local fields, phonons or spin–orbit coupling. Every transition is moved up by 2.98 eV, which makes the least direct gap 3.07 eV, as in HSE06. That is also its band gap.", "The remaining notes are on the crystal's structure and ground state.", "r²SCAN puts Eu's filled 4f levels too high, which narrows the gap of a compound of divalent Eu or closes it, and its volume can be 5% too small. It also binds trivalent Eu too weakly, by about 0.6 eV for each Eu atom beyond its usual error, in our test against measurement.", "Beside the open 4f shell of trivalent Ce, Eu or Yb, the gap in r²SCAN usually opens at the 4f levels, and was 4 to 8 times too narrow in our tests on five oxides.", "r²SCAN can choose the wrong magnetic order, or give one to a crystal that really has none."], "caution": "Some of these results are doubtful; see the notes after them.", "values": {"refractive_index_at_589_nm": null, "onset_of_direct_absorption_at_1_per_μm_eV": null}, "structure": {"cell": {"a": 11.447, "b": 5.384, "c": 5.307}, "sites": [["Li", "4c", -0.0135, 0.25, 0], ["Eu", "4d", 0.3813, 0.5221, 0.25], ["Ti", "4d", 0.2122, 0.0081, 0.25], ["O", "4c", 0.2615, 0.25, 0], ["O", "4c", 0.7649, 0.25, 0], ["O", "4d", 0.0581, 0.0245, 0.25], ["O", "4d", 0.4239, 0.9453, 0.25]], "relaxed_in": "r²SCAN", "starting_structure": "a measured one from the Crystallography Open Database"}, "ground_state": {"method": "r²SCAN", "program": "dft", "energy_above_hull_meV_per_atom": 50, "magnetic_order": "ferromagnetic", "kind_of_order_is_decided_in_this_method": false}, "notes_on_the_results": {"notes": ["The unshifted direct gap is under 0.15 eV. The dipoles grow as one over that gap, and a shift doesn't shrink them, so the absorption near the edge can be far too high. So none of the figures in these notes is given as a value.", "The transition across r²SCAN's least direct gap, at Γ, is weak: its Kane energy 2|p|²/m is 0.03 eV, as a mean over polarisations (0.00 along a, 0.08 along b and 0.00 along c). No transition at that point up to 3.0 eV higher has a mean Kane energy of 1 eV. But absorption is strong just above that gap, from transitions at other k-points, so this one doesn't describe the edge, which is given no Kane energy.", "Averaged over polarisations, absorption reaches 1 per μm (10⁴ cm⁻¹) at 3.07 eV, which is at the band gap of 3.07 eV, and 10 per μm at 3.07 eV. At 589 nm (2.10 eV) there is none.", "Some polarisation reaches 1 per μm at 3.07 eV, and at 3.29 eV all of them do, a spread of 0.23 eV. By axis, it is first reached at 3.29 eV along a, 3.07 eV along b and 3.07 eV along c.", "Up to 10 eV, the mean ε₂ has peaks of 2.5 at 3.6 eV and 1.1 at 4.7 eV.", "With the ions held, the mean permittivity is 4.21 in the static limit, for a long-wave index of 2.05 and a birefringence of 0.052. At 589 nm the mean refractive index is 2.13 (2.08 along a, 2.19 along b and 2.13 along c), with a birefringence of 0.110. The mean index rises by 0.0923 from 656 to 486 nm, for an Abbe number of 12.3.", "Sunlight (AM1.5G) offers 1.5 mA/cm² above the band gap of 3.07 eV, of which a film 500 nm thick on a mirror, with no reflection at its front, absorbs 1.5. With only the radiative loss of a perfect absorber with that gap, the film's efficiency would be 3.9%.", "The shift exceeds the gap that it corrects, so the strength of the absorption near the edge is uncertain. In a magnet one shift for all transitions is crude, and those within an ion's own shell, which colour many such crystals, are missing. r²SCAN misplaces the f levels of Eu, so the transitions from or to them are unreliable.", "The remaining notes are on the crystal's structure and ground state.", "Its Eu has a moment of about 6 μB, which marks it as trivalent, or nearly so. The real trivalent ion has no moment in its ground state, since its orbital moment, which is left out here, cancels its spin. r²SCAN also puts its one empty majority-spin 4f level at or just above the Fermi level, which closes any real gap or makes it far too narrow.", "The magnetic order is undecided, since the lowest states are too close to rank with confidence."], "on_the_method": {"known_error": "Our tests don't cover a spectrum that fails its checks."}}, "run_times": {"this_property": ["HSE06 single point with band energies (28 atoms, 24 k-points, bands at 4 k-points, spin-polarised): 1.8 min on 16 vCPUs (AMD EPYC).", "r²SCAN single point with independent-particle optics, 2 runs (28 atoms, 320 k-points, spin-polarised): 2.4 min (1 k-point for the optics, 100 empty bands) and 45 min (143 empty bands) on 16 vCPUs (AMD EPYC).", "Together these used 13 vCPU-hours."]}}